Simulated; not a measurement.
{"step": "SiBr2Cl2* → SiBr2Cl* + Cl*", "face": "tetragonal WSi₂(112)", "about": "Part of a network of reactions for the thermal atomic layer deposition of WSi2 on itself. The slab was cut from the crystal at rev-vdW-DF2's lattice (a = 3.226, c = 7.858 Å), and is 8.4 Å thick, with its lowest 57% of atoms held and Si outermost. In rev-vdW-DF2 it had the lowest surface energy of 19 endings of 9 low-index faces that aren't polar, each in its smallest cell, at chemical potentials midway between those of the film's equilibria with its two neighbouring solids. In rev-vdW-DF2's tests of this slab with Cl, CO and an adatom, a finer k-mesh than the energies' moved an energy of adsorption by up to 0.005 eV (0.3%), a wider cell (where the site was the same) by 0.04 eV (2.4%), and more held layers by 0.09 eV (5.5%), where the percentages are of those energies' mean size. Its outer atoms shift off their symmetric places, in patterns that lie within 0.02 eV a cell of one another. The film is taken to be this form of the crystal, though it may grow in another, or be amorphous.", "method": "Plane-wave PAW DFT in our DFT code. rev-vdW-DF2 made the structures and vibrations, from starts that learned potentials proposed, and r²SCAN+rVV10, optB88-vdW and RPBE are single points on those structures. optB88-vdW is close kin to rev-vdW-DF2, so their agreement shows little, and RPBE has no dispersion, so it binds large fragments too weakly. A star marks what is adsorbed. Each fragment is alone in its cell on a clean face, where a film that grows is crowded and rough. Energies are electronic, with no zero-point energy unless they say so. The slab is W24Si60, with its lowest 48 atoms held, in a cell of 1.24 nm² by 27.5 Å, with a dipole correction. Its k-mesh is 2×2 shifted for structures and 3×3 for energies, which are extrapolated from a Gaussian smearing of 0.2 eV. Each energy had a search for lower electronic states. rev-vdW-DF2's also tested for a magnet, and the other methods have spin only where it found one. Wavenumbers are with the slab held still, so by the reduced mass the stretch of a bond to one of its atoms is too low, by up to about half where that atom is much the lighter. Reactants and products are each at their lowest found, and apart, from runs that aren't among those timed here. For a metal complex that any cycle doses, a whole silane, H2, O2, O3 and N2O, that is only among the forms in which it lands from the gas. Free molecules and solids were relaxed in rev-vdW-DF2 too, in cells and meshes of their own, and each method has one cutoff for them and the slab. Atoms count as bonded within 1.22 times the sum of their covalent radii plus 0.1 Å, and hollows of different stacking aren't told apart.", "search": "The learned potential PET-MAD began 18 scans and 40 guesses with the bonds half made, and refined the lowest, which it also tried at 24 other places. Another learned potential climbed from 32 copies of the lowest tops. DFT tried 4 of the lowest paths, and a lower one may exist. Moves between sites and conformers are taken to be faster than the step. One calculator jumped between all these structures, which is the likely cause of any warning on its trajectory's energy.", "known_errors": ["Against 15 barriers of small molecules on Ru, Rh, Ir and NiAl, derived from measurements (three are those of functionals that match molecular beams, one of them RPBE), the mean absolute error was 0.41 eV (46% of the mean size) in rev-vdW-DF2, 0.50 (55%) in r²SCAN+rVV10, 0.35 (39%) in optB88-vdW and 0.16 (18%) in RPBE. On average rev-vdW-DF2 put the 7 from the gas 0.56 eV (77%) too low, the 5 splittings on the surface 0.29 eV (31%) too low and the 3 recombinations 0.28 eV (22%) too high. In rev-vdW-DF2, 29 differences between them of over 0.2 eV (0.87 on average) were 58% off, and 86% had the right sign. So rev-vdW-DF2 missed our pass mark (0.2 eV and 25%, with differences under 50% off and 85% right in sign). RPBE met it. Trends between faces are barely tested. No measured case had a halogen, a precursor or a large ligand, or was on Mo or a silicide.", "A random 162 steps were searched again on PET-MAD alone, about three times as hard and from another seed. In rev-vdW-DF2 its top was over 0.1 eV lower (about 14% of a typical barrier) in 24, and that much higher in 11. Only 10 of the lower ones were converged saddles that lead to the products, and those were at most 0.5 eV lower.", "As a test of the program alone, VASP made r²SCAN+rVV10 single points on the same structures for 1099 steps of smaller fragments without spin. Its barriers differed from our DFT code's by a mean 0.004 eV (0.6% of their mean size), and by at most 0.03."], "outcome": "The top is a saddle that was converged on DFT's forces, with a negative curvature along its mode. DFT relaxations from its two sides gave the structures before and after it. Those could stop at 0.05 eV/Å, so either may be a shelf and no true minimum.", "top_above_the_reactants_eV": {"r²SCAN+rVV10": 0.9, "RPBE": 0.82}, "top_above_the_free_molecule_eV": {"r²SCAN+rVV10": 0.4, "optB88-vdW": 0.06, "RPBE": 1.08, "signs": "agree"}, "reaction_energy_eV": {"rev-vdW-DF2": -1.58, "r²SCAN+rVV10": -1.71, "optB88-vdW": -1.58, "RPBE": -1.49, "range": "0.22 eV, 14% of their mean size (0.13 eV without RPBE)", "signs": "agree"}, "rates": {"about": "By transition-state theory, at kT/h over the highest in free energy of the top and the two sides, with no tunnelling, diffusion or count of equivalent paths. Where two fragments meet, a constant is per site, and is to be multiplied by both coverages. The adsorbate's atoms vibrate harmonically on a rigid slab, with imaginary modes and those under 50 cm⁻¹ raised to that, which understates the entropy of what is loosely bound.", "°C": [200, 300, 400], "forward": {"rev-vdW-DF2_zero_point_change_to_the_top_eV": -0.05, "rev-vdW-DF2_prefactor_over_the_top_at_300_°C_per_s": "2.1e+13", "log10_rate_constant_per_s": {"rev-vdW-DF2": [6.8, 8.0, 8.8], "r²SCAN+rVV10": [4.2, 5.9, 7.0], "optB88-vdW": [6.7, 7.9, 8.8], "RPBE": [5.1, 6.6, 7.6], "range": [2.6, 2.1, 1.8], "range_without_RPBE": [2.6, 2.1, 1.8]}}, "backward": {"rev-vdW-DF2_zero_point_change_to_the_top_eV": -0.03, "rev-vdW-DF2_prefactor_over_the_top_at_300_°C_per_s": "1.9e+13", "log10_rate_constant_per_s": {"rev-vdW-DF2": [-10.3, -6.1, -3.2], "r²SCAN+rVV10": [-14.2, -9.3, -5.9], "optB88-vdW": [-10.3, -6.1, -3.2], "RPBE": [-11.0, -6.7, -3.7], "range": [3.9, 3.2, 2.7], "range_without_RPBE": [3.9, 3.2, 2.7]}}, "from_the_gas": {"about": "Of an ideal gas that is trapped at every collision, and then either leaves or takes this step, on 15 sites a nm².", "collisions_per_site_and_s_at_10_Pa": [5000.0, 4600.0, 4200.0], "log10_chance_per_collision": {"rev-vdW-DF2": [-5.6, -5.1, -4.8], "r²SCAN+rVV10": [-8.1, -7.1, -6.5], "optB88-vdW": [-4.5, -4.2, -4.0], "RPBE": [-15.3, -13.1, -11.5], "range": [10.8, 8.9, 7.5], "range_without_RPBE": [3.6, 2.9, 2.5]}}}, "in_rev-vdW-DF2": {"apart": {"SiBr2Cl2*": "no bond to the slab", "Cl*": "Cl to 1 Si", "SiBr2Cl*": "Si to 1 Si"}, "along_the_path": {"before": {"parting_Si2–Cl3_Å": 2.05, "bonded": "no bond to the slab"}, "top": {"eV_against_the_top_on_the_structures_mesh": 0.0, "parting_Si2–Cl3_Å": 2.62, "bonded": "Cl to 1 Si"}, "after": {"eV_against_the_top_on_the_structures_mesh": -1.4, "parting_Si2–Cl3_Å": 3.44, "bonded": "Cl to 1 Si; Br to 1 Si (×2)"}}, "at_the_top": {"bonds_to_the_slab_Å": {"Cl3–Si(s)": [2.24]}, "own_bonds_Å": {"Cl1–Si2": 2.08, "Si2–Cl3": 2.62, "Si2–Br4": 2.29, "Si2–Br5": 2.29}, "bader_charge_e": -0.62, "bader_charges_e": {"Cl1": -0.69, "Si2": 1.88, "Cl3": -0.64, "Br4": -0.58, "Br5": -0.58}, "work_function_eV": {"clean": 4.63, "with_it": 4.91}, "largest_move_of_a_slab_atom_Å": 0.09, "wavenumbers_cm-1": "118i 12 18 25 29 36 44 88 92 104 148 194 287 386 503", "structure_Å": "Cl1 0.00 0.00 5.59; Si2 0.08 -0.20 3.52; Cl3 2.04 0.97 2.26; Br4 -1.85 0.59 2.57; Br5 0.26 -2.44 3.07; Si(s) 2.29 0.96 0.03"}}, "notes": ["SiBr2Cl2* is taken as it lands from the gas, with no full bond from its Si to the slab. A form with one may be much lower, and may be the one in which it lands on another face.", "In RPBE the reactant lies above the free molecule at this structure, so that method's rates here mean little."], "run_times": ["a search for a fragment's poses with the learned potential PET-MAD (89 atoms): 511 s on 16 vCPUs (Intel Xeon).", "a search for a step's saddles with the learned potential PET-MAD (89 atoms): 1,683 s on 16 vCPUs (AMD EPYC).", "rev-vdW-DF2 search for a saddle and its ends in our DFT code, with the learned potential PET-MAD choosing the steps, 2 runs (89 atoms): 562 to 1,323 s each on 16 vCPUs (AMD EPYC).", "rev-vdW-DF2 relaxation of a slab in our DFT code (84 atoms): 26 s on 16 vCPUs (AMD EPYC).", "rev-vdW-DF2 single point on a slab in our DFT code, with a search for lower electronic states, 3 runs (84 to 89 atoms): 15 to 2,400 s each on 16 vCPUs (AMD EPYC, Intel Xeon).", "r²SCAN+rVV10 single point on a slab in our DFT code, with a search for lower electronic states, 2 runs (84 to 89 atoms): 90 to 151 s each on 16 vCPUs (AMD EPYC).", "optB88-vdW single point on a slab in our DFT code, with a search for lower electronic states, 2 runs (84 to 89 atoms): 30 to 96 s each on 16 vCPUs (AMD EPYC, Intel Xeon).", "RPBE single point on a slab in our DFT code, with a search for lower electronic states, 2 runs (84 to 89 atoms): 39 to 50 s each on 16 vCPUs (Intel Xeon).", "searches for saddles and their ends with a learned potential, and not DFT (89 atoms): 17 s on one shared H100.", "rev-vdW-DF2 force constants of an adsorbate by finite differences in our DFT code (89 atoms): 753 s on 16 vCPUs (Intel Xeon)."]}